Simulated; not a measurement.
{"capacitor": "A film of polar (Pca2₁) ZrO₂ (001), 8 cation planes thick, at the polar bulk's lattice, between O-ended RuO₂(100) electrodes, polarised upwards, with one O moved from the film's outermost layer into the electrode at the bottom face", "model": "It's a periodic stack at 0 K, which starts as one domain with abrupt, coherent interfaces, though the search may move their outermost anions. One slab of the electrode joins the film's top to the next image's bottom, which shorts the capacitor. The cell's area is 80.0 Å², each plane has 6 of the film's cations, and the electrodes are strained onto it. Unless a change is named, the film starts stoichiometric, with each face ending in half of a plane of O, one for each outermost cation. Polarisation is counted from the cubic fluorite's, with every O kept between its two planes of cations.", "method": "Plane-wave PAW DFT in VASP 6.6.1 at 520 eV, with 2 irreducible k-points, Gaussian smearing of 0.15 eV and no spin. For each face the learned potential PET-MAD proposed structures, from a basin-hopping search of the registry and the outermost atoms' places, at one orientation of the electrode. Where it found several low ones, they were ranked by three DFT steps each, in a film of 6 cation planes whose middle was held as in the bulk. The whole stack's atoms and its third cell vector were then relaxed in r²SCAN+rVV10, with PET-MAD proposing the steps. Every other method is a single point on that structure. In that relaxed stack PET-MAD tried 18 anions to take and 24 places for the atom. After three DFT steps its best starts had 0.00 eV and -0.43 eV (where the defect left its sort of site) over the one that was relaxed in r²SCAN+rVV10, as a neutral cell. The defect repeats every 80 Å² (1.3×10¹⁴ cm⁻²), with its nearest image 5.3 Å away. A defect can trade electrons with the electrodes, and a charged one is then a sheet of charge, which can cost more than a dilute one would. No atom enters or leaves the cell. Where atoms took each other's sites, the defect is given where it ended. The emptied site is carried with the cation planes beside it. The bands' shifts are those of the electrostatic potential at the cations. A barrier is the distance from the Fermi level to the film's band edge, extrapolated to its outermost cations along the straight line of the electrostatic potential at its middle's atoms, whose slope is the field. In a polar (001) fluorite that line is fitted with a tail from each face, which falls to 31% a plane, so its field is the one that the middle would have without the faces' distortions. r²SCAN+rVV10's edges are those of a crystal that repeats the film's middle, on a Γ-centred mesh and without spin–orbit coupling. A layer's offset is null where it lacks a fifth or more of the bulk's anions. The outermost layer has the O on both sides of the outermost cations.", "known_errors": "Against measurements of which electrode takes more oxygen from Hf₀.₅Zr₀.₅O₂, three of four pairs are in the right order, which just misses our mark. TiN rightly comes before RuO₂, Mo and Pt, but W wrongly comes after Pt, by 0.3 eV (9%). Faces of nearly the same energy can have very different barriers, and the search can miss a lower one. Between HfO₂, Hf₀.₅Zr₀.₅O₂ and ZrO₂ on one electrode, beyond the usual shift between those films, 30% of the barriers differed by over 0.25 eV (14% of their mean), and the worst by 2.5 eV, which can reverse the change on switching. So such a difference may come from the face that was found, and not from the film or electrode.", "numerical_checks": "The relaxation took 23 DFT points, and left a largest force of 0.026 eV/Å. A single point with spin ended with moments of up to 1.27 µB, on Ru, and an energy 1.273 eV a cell lower.", "doubts": ["In the capacitor that it's compared with, spin moves r²SCAN+rVV10's barriers by up to 0.109 eV (2.5% of its gap), and the voltage across the film from 0.061 to 0.059 V (by 4%).", "Some of these results are doubtful; see the notes after them."], "the_film's_bulk": {"lattice": "stress-free", "atoms_in_its_cell": 12, "that_cell's_r²SCAN+rVV10_edges_A": [5.269, 5.059, 5.081], "angles_deg": [90.0, 90.0, 90.0], "gaps_eV": {"r²SCAN+rVV10": 4.39, "PBEsol": 3.83, "LDA": 3.79, "RPBE": 3.93, "TASK": 5.1, "HSE06": 5.53}, "the_polar_phase's_r²SCAN+rVV10_polarisation_across_the_film_uC_per_cm2": 54.3, "its_PBEsol_optical_permittivity": 5.43}, "the_electrodes": {"crystal": "rutile RuO₂", "face": "O-ended RuO₂(100)", "r²SCAN+rVV10_bulk_a_b_c_A": [4.474, 4.474, 3.113], "principal_strains_to_fit_the_film_percent": [-0.8, -3.5], "atomic_planes": 15, "atoms_in_its_first_plane": {"O": 6}}, "without_the_defect": {"outcome": "Its middle turned into the tetragonal phase.", "r²SCAN+rVV10_barriers_at_the_bottom_and_top_eV": {"for_electrons": [2.75, 2.81], "for_holes": [1.88, 1.82]}, "r²SCAN+rVV10_upward_field_MV_per_cm": 0.3}, "r²SCAN+rVV10_surroundings": {"the_emptied_site": {"height_above_the_bottom_cation_plane_A": -1.06, "its_nearest_atoms_before_A": "Ru 1.96; Zr 1.98; Zr 2.25; O 2.48; O 2.51; O 2.53; O 2.67; O 2.78", "and_after_A": "Ru 1.95; O 2.11; O 2.19; O 2.21; Zr 2.23; Zr 2.35; O 2.47; O 2.70"}, "the_moved_or_added_atom": {"height_above_the_bottom_cation_plane_A": -4.43, "its_nearest_atoms_A": "O 1.40; Ru 1.97; Ru 2.06; O 2.44; O 2.48; O 2.52; Ru 2.58; O 2.62", "Bader_charge_e": -0.43, "depth_past_the_electrode's_first_plane_of_metal_A": 1.73}, "electrons_that_the_electrode's_own_atoms_gain_at_the_bottom_and_top_by_Bader": [-0.06, 0.56], "cation_planes_from_the_bottom": {"height_A": [0.0, 2.49, 5.1, 7.64, 10.2, 12.75, 15.32, 17.78], "cations'_offset_above_their_layer's_anions_A": [null, 0.13, 0.2, 0.2, 0.2, 0.2, 0.19, null], "that_offset_in_the_bulk_A": [0.29, 0.29, 0.29, 0.29, 0.29, 0.29, 0.29, 0.29], "states_at_the_Fermi_level_per_eV_and_cation": [0.027, 0.0018, 0.00018, 1.3e-05, 1.1e-05, 0.00013, 0.0021, 0.039], "cations'_mean_Bader_charge_e": [2.65, 2.68, 2.68, 2.68, 2.68, 2.68, 2.67, 2.63], "that_offset_without_the_defect_A": [null, -0.01, 0.01, 0.01, 0.01, 0.01, 0.05, null], "the_defect's_shift_of_the_bands_against_the_Fermi_level_eV": [0.01, 0.07, 0.12, -0.07, -0.24, -0.41, -0.43, -0.25]}}, "r²SCAN+rVV10_structure": {"formula": "O156Zr48Ru30", "cell_A": [[5.269, 0.0, 0.0], [0.0, 15.177, 0.0], [1.821, 3.649, 32.279]], "only_these_atoms_are_printed": "those within 4.5 Å of the defect", "the_emptied_site_x_y_z_A": [1.71, 6.05, -1.06]}, "notes_on_the_results": {"doubts": ["In the capacitor that it's compared with, the film didn't keep its starting state throughout.", "Spin moves one of its differences of energy by 0.29 eV a cell (by 6%), as is shown beside it.", "Atoms of the film over 6 Å from the defect moved by up to 0.6 Å, so the energy includes a change in the film itself.", "At one face or both, the electrode's atoms moved by a median of up to 0.3 Å against the film, so the energy includes its sliding or rearranging."]}, "run_times": ["r²SCAN+rVV10 relaxation of the film's bulk crystal in VASP (12 atoms): 608 s on 32 vCPUs (AMD EPYC).", "r²SCAN+rVV10, PBEsol, LDA, RPBE, TASK band edges of the film's bulk crystal in VASP (12 atoms): 92 s on 32 vCPUs (AMD EPYC).", "HSE06 band edges of the film's bulk crystal in VASP (12 atoms): 2,387 s on 32 vCPUs (AMD EPYC).", "r²SCAN+rVV10 Berry phases and PBEsol optical permittivity of the film's bulk crystal in VASP (12 atoms): 736 s on 32 vCPUs (AMD EPYC).", "r²SCAN+rVV10 relaxation of an electrode's bulk crystal in VASP (6 atoms): 665 s on 16 vCPUs (AMD EPYC).", "search for an interface's structure with the learned potential PET-MAD, 2 runs (162 atoms): 970 to 1,136 s each on 32 vCPUs (AMD EPYC, Intel Xeon).", "first relaxation of a capacitor with the learned potential PET-MAD, 8 runs (198 to 234 atoms): 18 to 22 s each on 8 vCPUs (AMD EPYC).", "r²SCAN+rVV10 relaxation of a capacitor in VASP, with steps from PET-MAD, 15 runs (198 to 234 atoms): 1,882 to 11,007 s each on 32 vCPUs (AMD EPYC, Intel Xeon).", "search for a defect's site with the learned potential PET-MAD (234 atoms): 496 s on 32 vCPUs (AMD EPYC).", "r²SCAN+rVV10 single point of a capacitor in VASP, with Bader charges by critic2, 2 runs (234 atoms): 2,866 to 2,902 s each on 32 vCPUs (AMD EPYC).", "PBEsol, LDA, RPBE single points of a capacitor in VASP, 2 runs (234 atoms): 2,071 to 3,019 s each on 32 vCPUs (AMD EPYC).", "PBEsol single point of a capacitor in VASP, 2 runs (234 atoms): 1,651 to 2,661 s each on 32 vCPUs (AMD EPYC).", "r²SCAN+rVV10 single point of a capacitor with spin in VASP, 2 runs (234 atoms): 4,096 to 4,303 s each on 32 vCPUs (AMD EPYC, Intel Xeon).", "TASK single point of a capacitor in VASP (234 atoms): 2,090 s on 32 vCPUs (Intel Xeon).", "r²SCAN+rVV10 band edges and Berry phase of a crystal that repeats the film's middle in VASP (12 atoms): 183 s on 32 vCPUs (AMD EPYC)."]}